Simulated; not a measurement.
{"series": "Core levels after a step on α-cristobalite SiO₂(101) with 4.9 single silanols per nm²: first Sn(NMe₂)₄ binds at O–H and loses NMe₂ as HNMe₂; and in this step HY replaces the grafted group's NMe₂ with Y, releasing HNMe₂", "what_changes": "the molecule HY", "about": "These values are gathered from the members' own records, and the series may have further members that aren't given here. A pair of members is compared in the methods that have both. The methods disagree on it if two put it in opposite orders, each by more than any stated margin, and it's otherwise too close to tell if one is within that margin. Signs are counted likewise. A percentage is null where the mean size is within the margin. Agreement between methods doesn't show that they're right.", "quantities": [{"quantity": "Sn 3d5/2 binding energy from the clean face's vacuum level, in eV", "methods_and_checks": ["Plane-wave PAW DFT in VASP 6.6.1, as the difference of total energies with and without a core hole, corrected on a surface for the hole's periodic images. Each functional takes the same structure, which r²SCAN+rVV10 in our DFT code relaxed, mostly from a learned potential's proposal. Each element's binding energies are tied to one measured line, so the functionals' agreement on their size shows little, and it's their changes between members that test them. The runs have a frozen core, and on our test molecules r²SCAN's 2p shifts of Al, Si, P and S were on average 6 to 7% larger than all-electron PySCF's, by up to 0.6 eV, and some metals' were off by as large a share or more. A small shift whose initial- and final-state parts nearly cancel can be off by a larger one. A member with unlike atoms of an element gives the sort that its note names. Unless the quantity names an element, that atom can be of another element from one member to the next, as the one that binds comes first. Outside metals each face has its own zero, its vacuum level, so a change of binding energy between faces includes that of their potentials, and spectra wouldn't show it as it stands. Members can differ in their site and coverage, and their own records have the known errors."], "members": [{"member": "H₂O", "note": "3d5/2 of Sn in C4H13N2OSn, bonded to O and 2 N, and to O of the surface; its sort is unchecked against measurements", "r²SCAN": 492.81, "HSE06": 492.95, "PBEsol": 492.6}, {"member": "NH₃", "note": "3d5/2 of Sn in C4H14N3Sn, bonded to 3 N, and to O of the surface; its sort is unchecked against measurements", "r²SCAN": 492.72, "HSE06": 492.84, "PBEsol": 492.52}], "agreement": {"margin": 0.1, "all methods": {"on_each_member's_sign": {"agree": 2, "disagree": 0}, "on_each_pair's_order": {"agree": 0, "disagree": 0, "too_close_to_tell": 1}}, "HSE06 against r²SCAN": {"on_each_member's_sign": {"agree": 2, "disagree": 0}, "on_each_pair's_order": {"agree": 0, "disagree": 0, "too_close_to_tell": 1}, "mean_difference": 0.13, "mean_absolute_difference_as_percent_of_the_mean_size": 0.0, "mean_absolute_difference_in_changes_between_members_as_percent_of_their_mean_size": null}, "PBEsol against r²SCAN": {"on_each_member's_sign": {"agree": 2, "disagree": 0}, "on_each_pair's_order": {"agree": 0, "disagree": 0, "too_close_to_tell": 1}, "mean_difference": -0.205, "mean_absolute_difference_as_percent_of_the_mean_size": 0.0, "mean_absolute_difference_in_changes_between_members_as_percent_of_their_mean_size": null}}}, {"quantity": "N 1s binding energy from the clean face's vacuum level, in eV", "methods_and_checks": ["Plane-wave PAW DFT in VASP 6.6.1, as the difference of total energies with and without a core hole, corrected on a surface for the hole's periodic images. Each functional takes the same structure, which r²SCAN+rVV10 in our DFT code relaxed, mostly from a learned potential's proposal. Each element's binding energies are tied to one measured line, so the functionals' agreement on their size shows little, and it's their changes between members that test them. The runs have a frozen core, and on our test molecules r²SCAN's 2p shifts of Al, Si, P and S were on average 6 to 7% larger than all-electron PySCF's, by up to 0.6 eV, and some metals' were off by as large a share or more. A small shift whose initial- and final-state parts nearly cancel can be off by a larger one. A member with unlike atoms of an element gives the sort that its note names. Unless the quantity names an element, that atom can be of another element from one member to the next, as the one that binds comes first. Outside metals each face has its own zero, its vacuum level, so a change of binding energy between faces includes that of their potentials, and spectra wouldn't show it as it stands. Members can differ in their site and coverage, and their own records have the known errors."], "members": [{"member": "H₂O", "note": "1s of N in C4H13N2OSn, bonded to 2 C and Sn; its sort is unchecked against measurements", "r²SCAN": 404.17, "HSE06": 404.27, "PBEsol": 404.32}, {"member": "NH₃", "note": "1s of N in C4H14N3Sn, bonded to 2 H and Sn; its sort is unchecked against measurements", "r²SCAN": 404.71, "HSE06": 404.78, "PBEsol": 404.74}], "agreement": {"margin": 0.1, "all methods": {"on_each_member's_sign": {"agree": 2, "disagree": 0}, "on_each_pair's_order": {"agree": 1, "disagree": 0}}, "HSE06 against r²SCAN": {"on_each_member's_sign": {"agree": 2, "disagree": 0}, "on_each_pair's_order": {"agree": 1, "disagree": 0}, "mean_difference": 0.085, "mean_absolute_difference_as_percent_of_the_mean_size": 0.0, "mean_absolute_difference_in_changes_between_members_as_percent_of_their_mean_size": 5.6}, "PBEsol against r²SCAN": {"on_each_member's_sign": {"agree": 2, "disagree": 0}, "on_each_pair's_order": {"agree": 1, "disagree": 0}, "mean_difference": 0.09, "mean_absolute_difference_as_percent_of_the_mean_size": 0.0, "mean_absolute_difference_in_changes_between_members_as_percent_of_their_mean_size": 22.2}}}, {"quantity": "C 1s binding energy from the clean face's vacuum level, in eV", "methods_and_checks": ["Plane-wave PAW DFT in VASP 6.6.1, as the difference of total energies with and without a core hole, corrected on a surface for the hole's periodic images. Each functional takes the same structure, which r²SCAN+rVV10 in our DFT code relaxed, mostly from a learned potential's proposal. Each element's binding energies are tied to one measured line, so the functionals' agreement on their size shows little, and it's their changes between members that test them. The runs have a frozen core, and on our test molecules r²SCAN's 2p shifts of Al, Si, P and S were on average 6 to 7% larger than all-electron PySCF's, by up to 0.6 eV, and some metals' were off by as large a share or more. A small shift whose initial- and final-state parts nearly cancel can be off by a larger one. A member with unlike atoms of an element gives the sort that its note names. Unless the quantity names an element, that atom can be of another element from one member to the next, as the one that binds comes first. Outside metals each face has its own zero, its vacuum level, so a change of binding energy between faces includes that of their potentials, and spectra wouldn't show it as it stands. Members can differ in their site and coverage, and their own records have the known errors."], "members": [{"member": "H₂O", "note": "1s of C in C4H13N2OSn, bonded to 3 H and N; its sort is unchecked against measurements", "r²SCAN": 291.22, "HSE06": 291.26, "PBEsol": 291.18}, {"member": "NH₃", "note": "1s of C in C4H14N3Sn, bonded to 3 H and N; its sort is unchecked against measurements", "r²SCAN": 291.34, "HSE06": 291.37, "PBEsol": 291.29}], "agreement": {"margin": 0.1, "all methods": {"on_each_member's_sign": {"agree": 2, "disagree": 0}, "on_each_pair's_order": {"agree": 1, "disagree": 0}}, "HSE06 against r²SCAN": {"on_each_member's_sign": {"agree": 2, "disagree": 0}, "on_each_pair's_order": {"agree": 1, "disagree": 0}, "mean_difference": 0.035, "mean_absolute_difference_as_percent_of_the_mean_size": 0.0, "mean_absolute_difference_in_changes_between_members_as_percent_of_their_mean_size": 8.3}, "PBEsol against r²SCAN": {"on_each_member's_sign": {"agree": 2, "disagree": 0}, "on_each_pair's_order": {"agree": 1, "disagree": 0}, "mean_difference": -0.045, "mean_absolute_difference_as_percent_of_the_mean_size": 0.0, "mean_absolute_difference_in_changes_between_members_as_percent_of_their_mean_size": 8.3}}}, {"quantity": "shift from the substrate's own line, of a surface atom that the species has changed, in eV", "methods_and_checks": ["Plane-wave PAW DFT in VASP 6.6.1, as the difference of total energies with and without a core hole, corrected on a surface for the hole's periodic images. Each functional takes the same structure, which r²SCAN+rVV10 in our DFT code relaxed, mostly from a learned potential's proposal. Each element's binding energies are tied to one measured line, so the functionals' agreement on their size shows little, and it's their changes between members that test them. The runs have a frozen core, and on our test molecules r²SCAN's 2p shifts of Al, Si, P and S were on average 6 to 7% larger than all-electron PySCF's, by up to 0.6 eV, and some metals' were off by as large a share or more. A small shift whose initial- and final-state parts nearly cancel can be off by a larger one. A member with unlike atoms of an element gives the sort that its note names. Unless the quantity names an element, that atom can be of another element from one member to the next, as the one that binds comes first. Outside metals each face has its own zero, its vacuum level, so a change of binding energy between faces includes that of their potentials, and spectra wouldn't show it as it stands. Members can differ in their site and coverage, and their own records have the known errors."], "members": [{"member": "H₂O", "note": "1s of surface O bonded to Si, and to Sn of the species; its sort is unchecked against measurements", "r²SCAN": -1.03, "HSE06": -1.03, "PBEsol": -1.01}, {"member": "NH₃", "note": "1s of surface O bonded to Si, and to Sn of the species; its sort is unchecked against measurements", "r²SCAN": -1.08, "HSE06": -1.1, "PBEsol": -1.06}], "agreement": {"margin": 0.1, "all methods": {"on_each_member's_sign": {"agree": 2, "disagree": 0}, "on_each_pair's_order": {"agree": 0, "disagree": 0, "too_close_to_tell": 1}}, "HSE06 against r²SCAN": {"on_each_member's_sign": {"agree": 2, "disagree": 0}, "on_each_pair's_order": {"agree": 0, "disagree": 0, "too_close_to_tell": 1}, "mean_difference": -0.01, "mean_absolute_difference_as_percent_of_the_mean_size": 0.9, "mean_absolute_difference_in_changes_between_members_as_percent_of_their_mean_size": null}, "PBEsol against r²SCAN": {"on_each_member's_sign": {"agree": 2, "disagree": 0}, "on_each_pair's_order": {"agree": 0, "disagree": 0, "too_close_to_tell": 1}, "mean_difference": 0.02, "mean_absolute_difference_as_percent_of_the_mean_size": 1.9, "mean_absolute_difference_in_changes_between_members_as_percent_of_their_mean_size": null}}}]}